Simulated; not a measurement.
{"film": "amorphous In–Zn oxide (In:Zn = 2:1)", "defect": "one H in an oxygen vacancy", "method": "Plane-wave PAW DFT in VASP 6.6.1, with the potentials In_d, Ga_d_GW, Zn, O and H, at 450 eV, in a periodic amorphous cell of about 72 metal atoms, made self-consistent at the one k-point (¼, ¼, ¼). Each run begins with a rough one in PBEsol, which in a charged cell gives a BRMIX warning, as it starts from neutral atoms. Every run is a single point at a structure that r²SCAN relaxed in our DFT code, in a cell that a learned potential had quenched. A defect's structure is a minimum from a search about one site. It needn't be the lowest there, nor its charge the stable one. The cell has one defect for about 100 O, and a uniform background cancels any charge. Its O are matched to the perfect film's by the least movement, which also names any vacant site, and a distance from the defect is from the nearest of that site and its H. r²SCAN and LAK are meta-GGAs, and HSE06 is a screened hybrid. A quadrupole coupling, as NMR sees it, is C_Q = eQV_zz/h, where V_zz is the largest principal value in size of the electric field gradient at the nucleus, with the atoms at rest and no spin. η is that tensor's asymmetry, from 0 to 1, and near 1 the sign of C_Q means little. Q is 2.85783 for ²H, −25.58 for ¹⁷O, 772 for ¹¹⁵In, 107 for ⁷¹Ga and 122 for ⁶⁷Zn, in mb (Pyykkö, Mol. Phys. 116, 1328, 2018), the last good to 8%. The cores are frozen, so their polarisation is left out. The atoms described are any H, any hydroxyl's O, the nearest metal to any H on metal and, where electrons are trapped, the nearby metal or pair of metals whose spheres gain most s electrons in r²SCAN. Beside an H, those must also match the metals that hold the electrons in our DFT code. If that leaves no O or no metal, the most changed one is added, which is that within 4 Å whose 1s level the defect moves most, up or down. In, Ga and Zn count as bonded to O within 2.65, 2.35 and 2.5 Å, and to H within 2.45, 2.2 and 2.25, and H to O within 1.3.", "film's_making": "The film is modelled by 8 cubic, periodic and stoichiometric cells of 168 atoms, with no surface and no hydrogen of their own. A learned potential cooled each from a melt, at 30 K/ps from 1,900 to 700 K, at no pressure. Most compositions were cooled more slowly, but those like this one then tend to crystallise. r²SCAN relaxed the cells to zero pressure, though a cube keeps a shear stress of about 1 GPa, and aged them: it put a vacancy (neutral, and +2) or a proton at each O, or a hydride beside each metal atom, relaxed, undid that and relaxed again, and kept any form that was over 0.04 eV lower with no O–O or metal–metal bond. A wider search can still find lower ones. A sputtered or ALD film isn't made so, and its structure may differ.", "known_errors": "Against PySCF's r²SCAN with all electrons in 11 small molecules, the gradients at In, Ga and Zn were on average 10 to 12% too small with the usual potentials, and 2 to 4% with semicore ones, which free the next s and p shells. With either they were about 4% too small at O, and 3% too large at H. In four cells of amorphous InGaZnO₄, semicore potentials raised In's by 10%, Ga's by 9% and Zn's by 4%. No value here is corrected for that. In five defects' cells with the usual potentials, a cutoff of 600 eV or four k-points moved an element's in r²SCAN by under 1% on average. No larger cell was tried, and no second code has repeated a film.", "lab_check": "Against seven measured couplings of Zn, Ga and O in crystalline oxides and hydroxides, r²SCAN's median miss was 20%, which misses our bar of 15%, LAK's 20% and HSE06's 18%. r²SCAN's were 20 to 26% too small at three Ga, 43% at the one Zn, and up to 17% too large at three O. With semicore potentials, which we tried afterwards, its median miss was 18%. We found none at In or H, or in a film.", "series": "Quadrupole couplings: single H atoms in oxygen vacancies in amorphous In–Zn oxide (In:Zn = 2:1)", "cell": {"name": "cell 6, site 154", "atoms_with_no_defect": "In48 Zn24 O96", "side_Å": 13.01, "film's_density_g/cm³": 6.48}, "charge": "−1", "hydrogen_is": "H on metal", "metals_about_the_vacant_site_in_the_perfect_film": "In3", "atoms_within_4_Å_of_the_defect_or_described_below,_by_their_numbers_in_this_cell,_xyz_in_Å": "the vacant site: -1.11 0.34 -0.53; H 167: 0.00 0.00 0.00; In 6: 0.39 0.06 1.69; In 2: -0.79 -0.25 -2.15; In 32: -2.29 1.95 -1.08; O 159: -1.61 2.60 0.90; O 164: 1.16 1.42 -2.04; O 90: -3.74 0.79 0.31; O 74: 2.10 -1.19 1.45; In 7: 1.82 -2.41 -0.38; O 92: -1.97 -2.19 0.97; O 108: 0.85 -1.60 -2.49; O 81: -2.41 -1.71 -2.54; Zn 61: 2.17 -0.15 -2.46; O 75: 0.95 1.90 2.52; O 73: -0.89 -0.64 3.11; In 33: -3.76 -1.24 1.09; O 163: 0.07 -3.47 -0.39; O 146: -1.24 3.47 -2.12; O 122: -0.76 0.73 -4.01; In 46: -1.91 -3.10 -0.94; O 151: -3.32 1.43 -3.12; O 142: 3.32 -0.99 -1.08; In 24: -4.20 -0.40 -2.50; In 28: -3.29 1.91 2.14; In 17: 2.39 2.89 -1.24; O 89: 3.40 2.01 0.43; O 162: -4.59 -1.59 -0.86", "about_this_form": ["In r²SCAN this form's highest filled level lies over the conduction edge or within 0.3 eV of it, so in a larger cell the band may take its electrons.", "Its H is bonded as at charge +1, and metals nearby trap the two further electrons. Except in Ga-rich films with no In, such forms nearly always lie over their site's form at +1 in HSE06, even with the Fermi level at the conduction edge."], "nuclei": [{"nucleus": "²H of atom 167", "is": "an H on metal", "neighbours_(and_how_many_O_each_metal_has)": "In at 1.74 Å (3 O), In at 2.30 Å (4 O); nearest O at 2.74 and 2.82 Å", "C_Q_MHz": {"r²SCAN": 0.067, "LAK": 0.07, "HSE06": 0.067}, "η": {"r²SCAN": 0.08, "LAK": 0.09, "HSE06": 0.08}}, {"nucleus": "¹⁷O of atom 74", "is": "the most changed O within 4 Å", "neighbours_(and_how_many_O_each_metal_has)": "Zn at 2.06 Å (4 O), In at 2.14 Å (3 O), In at 2.18 Å (6 O), In at 2.22 Å (6 O)", "from_the_defect_Å": 2.82, "in_the_perfect_film": "In at 2.07 Å (4 O), In at 2.10 Å (6 O), In at 2.21 Å (6 O)", "moved_from_there_Å": 0.87, "in_the_perfect_film_in_r²SCAN": {"C_Q_MHz": 5.04, "η": 0.48}, "C_Q_MHz": {"r²SCAN": 1.2, "LAK": 1.17, "HSE06": 1.26}, "η": {"r²SCAN": 0.95, "LAK": 0.82, "HSE06": 0.93}}, {"nucleus": "¹¹⁵In of atom 6", "is": "the nearest metal to an H on metal", "neighbours": "O at 2.03, 2.10 and 2.14 Å; H at 1.74 Å; nearest metal Zn at 3.25 Å", "from_the_defect_Å": 1.74, "in_the_perfect_film": "O at 2.07, 2.07, 2.10 and 2.14 Å; nearest metal Zn at 3.32 Å", "moved_from_there_Å": 0.63, "in_the_perfect_film_in_r²SCAN": {"C_Q_MHz": 172, "η": 0.81}, "C_Q_MHz": {"r²SCAN": -331, "LAK": -327, "HSE06": -352}, "η": {"r²SCAN": 0.26, "LAK": 0.27, "HSE06": 0.26}}, {"nucleus": "¹¹⁵In of atom 2", "is": "a metal with a share of the trapped electrons", "neighbours": "O at 2.10, 2.15, 2.21 and 2.58 Å; H at 2.30 Å; nearest metal In at 2.87 Å", "from_the_defect_Å": 1.75, "in_the_perfect_film": "O at 2.03, 2.04, 2.08, 2.11 and 2.64 Å; nearest metal Zn at 2.92 Å", "moved_from_there_Å": 0.34, "s_electrons_gained_in_r²SCAN": 0.13, "in_the_perfect_film_in_r²SCAN": {"C_Q_MHz": -138, "η": 0.87}, "C_Q_MHz": {"r²SCAN": -208, "LAK": -228, "HSE06": -236}, "η": {"r²SCAN": 0.59, "LAK": 0.54, "HSE06": 0.52}}, {"nucleus": "¹¹⁵In of atom 32", "is": "a metal with a share of the trapped electrons", "neighbours": "O at 2.12, 2.19, 2.19, 2.32 and 2.34 Å; nearest metal In at 2.87 Å", "from_the_defect_Å": 2.07, "in_the_perfect_film": "O at 2.10, 2.15, 2.16, 2.17, 2.24 and 2.28 Å; nearest metal Zn at 3.03 Å", "moved_from_there_Å": 0.18, "s_electrons_gained_in_r²SCAN": 0.09, "in_the_perfect_film_in_r²SCAN": {"C_Q_MHz": 88, "η": 0.84}, "C_Q_MHz": {"r²SCAN": 164, "LAK": 170, "HSE06": 176}, "η": {"r²SCAN": 0.64, "LAK": 0.78, "HSE06": 0.71}}], "other_atoms_within_4_Å": {"columns": "the atom (and its neighbours), its distance from the defect in Å, C_Q in MHz in the perfect film in r²SCAN, the same here in r²SCAN, LAK and HSE06, and η here in r²SCAN", "rows": ["O 159 (In3Zn) 2.73 -2.14 -2.10 -1.91 -2.30 0.63", "O 164 (In3Zn) 2.74 3.64 3.21 2.96 3.41 0.45", "O 90 (In4) 2.79 -1.11 -1.19 -1.21 -1.26 0.72", "In 7 (6 O) 3.04 143 -243 -242 -259 0.55", "O 92 (In3) 3.07 5.12 5.26 4.83 5.54 0.51", "O 108 (In3Zn) 3.08 2.03 -2.00 -1.83 -2.15 0.82", "O 81 (In4) 3.15 2.75 3.40 3.14 3.53 0.72", "Zn 61 (4 O) 3.29 22.1 21.5 21.9 22.0 0.17", "O 75 (In3Zn) 3.30 -1.68 1.84 1.71 1.99 0.87", "O 73 (In3) 3.30 5.73 5.86 5.45 6.18 0.64", "In 33 (5 O) 3.48 118 87 85 93 0.38", "O 163 (In2Zn) 3.50 4.89 5.03 4.65 5.33 0.72", "O 146 (In3Zn) 3.51 1.95 1.70 1.57 1.76 0.40", "O 122 (In3Zn) 3.51 3.61 3.33 3.16 3.41 0.70", "In 46 (5 O) 3.55 -136 -163 -161 -171 0.35", "O 151 (In2Zn2) 3.57 3.80 -3.51 -3.36 -3.63 0.96", "O 142 (In2Zn2, was In3Zn2) 3.63 -2.09 2.03 -1.90 2.23 0.97", "In 24 (5 O) 3.73 -198 -193 -192 -206 0.80", "In 28 (6 O) 3.79 -130 -126 -125 -133 0.58", "In 17 (6 O) 3.95 -135 -168 -166 -179 0.27", "O 89 (In3Zn) 3.97 1.45 1.51 1.34 1.72 0.56", "O 162 (In3) 3.99 3.16 3.60 3.27 3.87 0.45"]}, "run_times": ["r²SCAN ground state, with core levels and field gradients, in VASP, 2 runs (168 atoms): 507 to 589 s each on 16 vCPUs (Intel Xeon).", "LAK ground state, with core levels and field gradients, in VASP (168 atoms): 997 s on 16 vCPUs (AMD EPYC).", "HSE06 ground state, with core levels and field gradients, in VASP (168 atoms): 3,309 s on 16 vCPUs (AMD EPYC)."]}